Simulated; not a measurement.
{"formula": "La3CuO6", "space_group": "Cmc2_1", "property": "magnetic ordering temperature, exchange couplings and magnons", "method": {"name": "r²SCAN fit to collinear orders' energies, with a classical Monte Carlo", "program": "The DFT code and UppASD 6.0.2", "known_error": "Our tests had too few crystals with such spins to give its error."}, "notes": ["The couplings are from the energies of collinear orders, with the relaxed crystal held. 15 runs were made, in cells of up to 40 atoms. The k-meshes have 27 to 54 points.", "This fit gave KCuF₃ five times its measured temperature, so with spins on Cu its temperatures may be far too high.", "The Curie–Weiss temperature is much rougher than an ordering temperature, and can have the wrong sign where couplings compete.", "A coupling's neighbours are the number of such pairs that an atom of its first site has, on average.", "With the same couplings, quantum spins S would have mean-field and Curie–Weiss temperatures (S + 1)/S times as large as these classical ones.", "The remaining notes are on the crystal's structure and ground state.", "r²SCAN can choose the wrong magnetic order, or give one to a crystal that really has none."], "caution": "The crystal's structure or ground state is in some doubt; see the notes after the results.", "structure": {"cell": {"a": 9.367, "b": 11.782, "c": 5.731}, "sites": [["La", "4a", 0, 0.1058, 0], ["La", "8b", 0.1941, 0.3924, 0.036], ["Cu", "4a", 0, 0.3112, 0.5675], ["O", "4a", 0, 0.2865, 0.2427], ["O", "4a", 0, 0.4522, 0.7315], ["O", "8b", 0.1499, 0.2424, 0.7395], ["O", "8b", 0.159, 0.0108, 0.2718]], "relaxed_in": "r²SCAN", "starting_structure": "a calculated one from the Alexandria database"}, "values": {"curie_temperature_K": 29, "mean_field_temperature_K": 42, "curie_weiss_temperature_K": 42, "model_keeps_the_order": true, "magnon_bandwidth_meV": 21, "spin_wave_stiffness_meV_Å2": 49, "exchange_stiffness_pJ_per_m": 0.25, "mean_spins_with_what_they_induce_μB": {"Cu": 2.0}, "chief_couplings": [{"pair": "Cu–Cu", "distance_Å": 5.29, "neighbours": 2, "J_meV": 2.96}, {"pair": "Cu–Cu", "distance_Å": 5.68, "neighbours": 4, "J_meV": 1.18}, {"pair": "Cu–Cu", "distance_Å": 5.73, "neighbours": 2, "J_meV": -0.07}, {"pair": "Cu–Cu", "distance_Å": 7.53, "neighbours": 4, "J_meV": 0.08}]}, "ground_state": {"method": "r²SCAN", "program": "dft", "energy_above_hull_meV_per_atom": 85, "magnetic_order": "ferromagnetic"}, "notes_on_the_results": {"notes": ["They are fitted to E = −Σ J e·e over pairs of unit vectors, so a positive J favours parallel spins. There are 6 couplings, out to 9.4 Å, which take in those of longer bonds. Of the couplings, 2 are too small to tell from none, and taken as none. The fit misses the energies by 0.04 meV per spin, where those energies span 11 meV per spin.", "All of one atom's couplings add up to: Cu +10.8 meV.", "In the model this order is stable against every small turn, so no spiral, canting or other order lies lower.", "The magnons are from linear spin-wave theory without anisotropy. Their stiffness is the geometric mean of three principal values that run from 41 to 55 meV Å².", "The remaining notes are on the crystal's structure and ground state.", "Another structure of this formula, one from OQMD in space group P2/m, lies 83 meV per atom below the crystal.", "Without a U, the gap in r²SCAN of a compound with moments on an open d shell can be several times too narrow."]}, "run_times": {"this_property": ["r²SCAN single point, 14 runs (spin-polarised): from 18 s (20 atoms, 54 k-points) to 47 s (40 atoms, 32 k-points) on 16 vCPUs (AMD EPYC), summing to 7.5 min.", "r²SCAN single point (20 atoms, 54 k-points, spin-polarised): 50 s on 4 vCPUs (AMD EPYC).", "UppASD, classical Heisenberg Monte Carlo temperature scan with the model's ground state and spin waves (2 spins and 12 couplings per cell, supercells of some thousands of spins): 20 s on 16 vCPUs (AMD EPYC).", "Together these used 2.1 vCPU-hours."]}}